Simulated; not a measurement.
{"formula": "Fe3Pt", "space_group": "Pm-3m", "property": "lattice thermal conductivity", "of": {"temperature_K": 300}, "method": {"name": "harmonic phonons by finite displacements in r²SCAN", "program": "Our DFT code for the forces and phonopy 4.13 for the interpolation, with our own scripts for the force constants and sums", "known_error": "In our tests of r²SCAN, 11 of 136 crystals with a measured structure had an imaginary mode, and in 7 crystals whose lowest mode was at 20i to 73i cm⁻¹, VASP's lay within 9 cm⁻¹ of it."}, "notes": ["The electrons are smeared by 0.15 eV, which weakens any anomaly that comes from the Fermi surface.", "The k-points can move a metal's low modes far: in our tests a denser mesh raised one by half in one metal, and made a large imaginary one real in another.", "The values leave out spin–orbit coupling.", "The remaining notes are on the crystal's structure and ground state.", "A real form can lie above another if it is made at high pressure or temperature. DFT can also misrank two forms, as r²SCAN puts rutile above anatase, and hcp Co above bcc.", "r²SCAN puts the magnetic metals Cr, Fe and Co too low in energy beside many of their compounds, so one that has been made can seem unstable, most of all where that element is among its competing phases.", "r²SCAN can give a metal moments that are too large, or that the real one lacks, and can choose the wrong order."], "caution": "Some of these results are doubtful; see the notes after them.", "values": {"conductivity_W_per_m_K": null}, "structure": {"cell": {"a": 3.746}, "sites": [["Fe", "3c", 0, 0.5, 0.5], ["Pt", "1a", 0, 0, 0]], "relaxed_in": "r²SCAN", "starting_structure": "a measured one from the Crystallography Open Database"}, "ground_state": {"method": "r²SCAN", "program": "our DFT code", "energy_above_hull_meV_per_atom": 52, "magnetic_order": "ferromagnetic"}, "notes_on_the_results": {"notes": ["No conductivity was calculated, since the Boltzmann equation needs every phonon to be real.", "There are imaginary modes at 1 of the 4 wavevectors that were calculated. The lowest calculated mode is 131i cm⁻¹ at M. It has 100% of its kinetic energy on Fe. Fe moves furthest. So in r²SCAN the crystal would distort at 0 K, but that functional can invent such a mode in a magnetic metal. In our test it gave a stable ferromagnet (hcp Co) a mode of about 250i cm⁻¹ in two codes, where PBEsol has a real one at 266 cm⁻¹.", "The remaining notes are on the crystal's structure and ground state.", "The crystal lies 52 meV per atom above another structure of this formula, one from Alexandria in space group Pm-3n."]}, "run_times": {"this_property": ["Our DFT code, r²SCAN single point (4 atoms, 3,456 k-points, spin-polarised): 19 s on 4 vCPUs (AMD EPYC).", "Our DFT code, r²SCAN single point, 6 runs (spin-polarised): from 1.9 min (8 atoms, 12×12×12 k-mesh) to 8.8 min (8 atoms, 1,728 k-points) on 16 vCPUs, summing to 25 min.", "phonopy, phonon spectrum and thermal properties from given force constants (4 atoms): 2 s on 4 vCPUs (AMD EPYC).", "phonopy, phonon density of states from given force constants (4 atoms): 2 s on 4 vCPUs (AMD EPYC).", "Together these used 6.6 vCPU-hours."]}}